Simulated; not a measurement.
{"formula": "K8Sb2Po", "space_group": "Immm", "property": "Mössbauer parameters", "of": {"nucleus": "121Sb"}, "method": {"name": "r²SCAN+rVV10", "program": "dft", "known_error": "In our tests its isomer shifts missed 16 measured ones by 0.5 mm/s on average, and its quadrupole couplings missed 83 measured ones of various elements, three of them Sb's, by 10% in the median."}, "notes": ["The parameters are for atoms at rest. Velocities are for the γ ray of 37.13 keV. The coupling is eQVzz, for the ground level's tabulated quadrupole moment Q of −543 mb (Stone, IAEA, INDC(NDS)-0833, 2021).", "The isomer shift is against InSb, from the density at the nucleus by a straight line that is fitted to the measured shifts of 16 sites. In our tests that line put InSb itself at +0.47 mm/s, and not at zero. How well it ranks similar crystals hasn't been tested.", "Spin–orbit coupling is left out, which can move the gradients at and beside Sb and Po. In our tests it moved some heavy elements' by next to nothing, and Bi's in Bi₂Se₃ by over half.", "The remaining notes are on the crystal's structure and ground state.", "Rough estimates, from structures that learned potentials relaxed, put some other structures of this formula higher, and DFT didn't calculate them.", "Nearly all the compounds of Po from which the hull is built are copies of like elements' compounds, so a missing competing phase is likelier than usual.", "Without spin–orbit coupling, a narrow gap in r²SCAN+rVV10 of a compound of Sb, Te, Hg or Tl can be too wide as well as too narrow."], "values": {"sites": {"Sb": {"isomer_shift_mm_per_s": 1.1, "quadrupole_coupling_mm_per_s": 2.43, "Vzz_1e21_V_per_m2": -5.55, "asymmetry": 0.17, "Vzz_axis": "along a"}}}, "structure": {"cell": {"a": 5.871, "b": 8.445, "c": 17.678}, "sites": [["K", "4g", 0, 0.286, 0], ["K", "4i", 0, 0, 0.1777], ["K", "8l", 0, 0.2317, 0.3437], ["Sb", "4j", 0.5, 0, 0.3196], ["Po", "2b", 0, 0.5, 0.5]], "relaxed_in": "r²SCAN+rVV10", "starting_structure": "a guess, made by putting other elements into another crystal's structure, with its cell estimated from like compounds, by learned potentials and a fit to DFT's volumes"}, "ground_state": {"method": "r²SCAN+rVV10", "program": "dft", "energy_above_hull_meV_per_atom": 0, "magnetic_order": "none"}, "notes_on_the_results": {"notes": ["By Löwdin's projections, Sb's valence shell holds 1.77 s and 4.81 p electrons, of which the p orbital along the axis of Vzz holds 1.63 electrons, and the two across it 1.59 each on average. These counts move charge from anions to cations, so they compare only between sites with like neighbours, and to about 0.03 electron. In our tests an imbalance of under 0.2 electron followed the gradient poorly. In a few test crystals an s electron was worth about −19 mm/s of shift, and a p electron +1."]}, "run_times": {"this_property": ["r²SCAN+rVV10 single point with electric field gradients (11 atoms, 120 k-points): 46 s on 4 vCPUs (Intel Xeon).", "r²SCAN+rVV10 single point (11 atoms, 120 k-points): 77 s on 4 vCPUs (Intel Xeon).", "Together these used 8.2 vCPU-minutes."]}}